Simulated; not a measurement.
{"formula": "Sr5W3O14", "space_group": "Cc", "property": "infrared spectrum", "method": {"name": "r²SCAN, from the harmonic vibrations at Γ and the Born charges", "program": "dft", "known_error": "In our tests of r²SCAN on 200 measured infrared and Raman lines of 41 crystals, half of the frequencies were within 1.6% and nine in ten within 7%, soft ones worst, but no intensity was compared with a measurement."}, "notes": ["By symmetry, the optical modes are 64A′ + 65A″, seen in both Raman and infrared spectra.", "Only a few kinds of bond are examined in naming a mode's motion, so it may also stretch others.", "The lines are at their harmonic, transverse frequencies. Stability away from Γ wasn't calculated. Intensities are areas, averaged over directions and for a mole of the formula as it's written. A relative one has the largest as 100. Brackets give the direction of the field that is absorbed. Only the main shares of the kinetic energy are given.", "The values leave out spin–orbit coupling.", "The remaining notes are on the crystal's structure and ground state.", "The crystal's structure is within 0.1 Å of space group Aea2.", "The gap in r²SCAN is typically 20 to 30% too narrow, by our tests."], "caution": "Some of these results are doubtful; see the notes after them.", "structure": {"cell": {"a": 10.821, "b": 10.727, "c": 10.876, "beta": 89.99}, "sites": [["Sr", "4a", 0, 0.0003, 0], ["Sr", "4a", -0.0001, 0.5004, 0.0533], ["Sr", "4a", 0.0041, 0.2516, 0.278], ["Sr", "4a", 0.2417, 0.2637, 0.5362], ["Sr", "4a", 0.241, 0.2364, 0.0174], ["W", "4a", 0.2428, 0.4916, 0.7743], ["W", "4a", 0.2428, 0.0086, 0.779], ["W", "4a", 0.484, 0.25, 0.2766], ["O", "4a", 0.0111, 0.2049, 0.6122], ["O", "4a", 0.011, 0.2952, 0.941], ["O", "4a", 0.1266, 0.1275, 0.8214], ["O", "4a", 0.1267, 0.3724, 0.7321], ["O", "4a", 0.1522, 0.431, 0.4026], ["O", "4a", 0.1528, 0.0682, 0.1505], ["O", "4a", 0.1703, 0.3878, 0.168], ["O", "4a", 0.1709, 0.1121, 0.3854], ["O", "4a", 0.336, 0.39, 0.8854], ["O", "4a", 0.3364, 0.1103, 0.6681], ["O", "4a", 0.3531, 0.4316, 0.6521], ["O", "4a", 0.3535, 0.0695, 0.9011], ["O", "4a", 0.3748, 0.1286, 0.2324], ["O", "4a", 0.3746, 0.3712, 0.3209]], "relaxed_in": "r²SCAN", "starting_structure": "a calculated one from the Materials Project"}, "values": {"infrared_active_lines": 129, "strongest_line_cm-1": 541, "its_intensity_km_per_mol": 3634, "total_intensity_km_per_mol": 25131, "highest_polar_longitudinal_frequency_cm-1": 954, "lines": [{"frequency_cm-1": 4, "symmetry": "A″ (∥ b)", "relative_intensity": 5, "raman_active": true, "kinetic_energy": "Sr 86%"}, {"frequency_cm-1": 6, "symmetry": "A′ (⊥ b)", "relative_intensity": 0, "raman_active": true, "kinetic_energy": "Sr 91%"}, {"frequency_cm-1": 52, "symmetry": "A′ (⊥ b)", "relative_intensity": 2, "raman_active": true, "kinetic_energy": "Sr 89%"}, {"frequency_cm-1": 52, "symmetry": "A″ (∥ b)", "relative_intensity": 0, "raman_active": true, "kinetic_energy": "Sr 82%"}, {"frequency_cm-1": 63, "symmetry": "A′ (⊥ b)", "relative_intensity": 1, "raman_active": true, "kinetic_energy": "Sr 82%"}, {"frequency_cm-1": 65, "symmetry": "A″ (∥ b)", "relative_intensity": 0, "raman_active": true, "kinetic_energy": "Sr 93%"}, {"frequency_cm-1": 68, "symmetry": "A′ (⊥ b)", "relative_intensity": 0, "raman_active": true, "kinetic_energy": "Sr 64%, O 27%"}, {"frequency_cm-1": 73, "symmetry": "A′ (⊥ b)", "relative_intensity": 9, "raman_active": true, "kinetic_energy": "Sr 72%, W 18%"}, {"frequency_cm-1": 73, "symmetry": "A″ (∥ b)", "relative_intensity": 0, "raman_active": true, "kinetic_energy": "Sr 46%, W 29%, O 25%"}, {"frequency_cm-1": 79, "symmetry": "A″ (∥ b)", "relative_intensity": 0, "raman_active": true, "kinetic_energy": "Sr 78%, W 17%"}, {"frequency_cm-1": 80, "symmetry": "A′ (⊥ b)", "relative_intensity": 0, "raman_active": true, "kinetic_energy": "W 67%, Sr 16%, O 16%"}, {"frequency_cm-1": 84, "symmetry": "A″ (∥ b)", "relative_intensity": 0, "raman_active": true, "kinetic_energy": "W 56%, Sr 34%"}, {"frequency_cm-1": 89, "symmetry": "A′ (⊥ b)", "relative_intensity": 1, "raman_active": true, "kinetic_energy": "Sr 64%, W 27%"}, {"frequency_cm-1": 90, "symmetry": "A″ (∥ b)", "relative_intensity": 3, "raman_active": true, "kinetic_energy": "W 45%, O 32%, Sr 23%"}, {"frequency_cm-1": 91, "symmetry": "A″ (∥ b)", "relative_intensity": 0, "raman_active": true, "kinetic_energy": "W 55%, Sr 33%"}, {"frequency_cm-1": 95, "symmetry": "A′ (⊥ b)", "relative_intensity": 1, "raman_active": true, "kinetic_energy": "W 53%, Sr 29%, O 18%"}, {"frequency_cm-1": 100, "symmetry": "A′ (⊥ b)", "relative_intensity": 0, "raman_active": true, "kinetic_energy": "W 64%, O 26%"}, {"frequency_cm-1": 100, "symmetry": "A″ (∥ b)", "relative_intensity": 0, "raman_active": true, "kinetic_energy": "Sr 37%, W 33%, O 30%"}, {"frequency_cm-1": 101, "symmetry": "A″ (∥ b)", "relative_intensity": 0, "raman_active": true, "kinetic_energy": "Sr 37%, W 33%, O 29%"}, {"frequency_cm-1": 104, "symmetry": "A′ (⊥ b)", "relative_intensity": 3, "raman_active": true, "kinetic_energy": "Sr 77%"}, {"frequency_cm-1": 106, "symmetry": "A″ (∥ b)", "relative_intensity": 1, "raman_active": true, "kinetic_energy": "W 65%, O 22%"}, {"frequency_cm-1": 109, "symmetry": "A″ (∥ b)", "relative_intensity": 2, "raman_active": true, "kinetic_energy": "Sr 80%"}, {"frequency_cm-1": 114, "symmetry": "A′ (⊥ b)", "relative_intensity": 7, "raman_active": true, "kinetic_energy": "Sr 58%, O 26%, W 16%"}, {"frequency_cm-1": 119, "symmetry": "A′ (⊥ b)", "relative_intensity": 0, "raman_active": true, "kinetic_energy": "Sr 58%, O 41%"}, {"frequency_cm-1": 123, "symmetry": "A″ (∥ b)", "relative_intensity": 0, "raman_active": true, "kinetic_energy": "Sr 63%, W 22%, O 15%"}, {"frequency_cm-1": 123, "symmetry": "A′ (⊥ b)", "relative_intensity": 2, "raman_active": true, "kinetic_energy": "Sr 68%, O 25%"}, {"frequency_cm-1": 124, "symmetry": "A″ (∥ b)", "relative_intensity": 0, "raman_active": true, "kinetic_energy": "Sr 65%, O 25%"}, {"frequency_cm-1": 127, "symmetry": "A″ (∥ b)", "relative_intensity": 0, "raman_active": true, "kinetic_energy": "Sr 52%, O 42%"}, {"frequency_cm-1": 130, "symmetry": "A′ (⊥ b)", "relative_intensity": 0, "raman_active": true, "kinetic_energy": "W 49%, Sr 35%, O 17%"}, {"frequency_cm-1": 132, "symmetry": "A″ (∥ b)", "relative_intensity": 2, "raman_active": true, "kinetic_energy": "Sr 73%, W 18%"}, {"frequency_cm-1": 135, "symmetry": "A′ (⊥ b)", "relative_intensity": 4, "raman_active": true, "kinetic_energy": "Sr 51%, O 25%, W 24%"}, {"frequency_cm-1": 137, "symmetry": "A″ (∥ b)", "relative_intensity": 1, "raman_active": true, "kinetic_energy": "Sr 62%, O 35%"}, {"frequency_cm-1": 138, "symmetry": "A′ (⊥ b)", "relative_intensity": 0, "raman_active": true, "kinetic_energy": "Sr 42%, O 35%, W 23%"}, {"frequency_cm-1": 143, "symmetry": "A′ (⊥ b)", "relative_intensity": 3, "raman_active": true, "kinetic_energy": "Sr 51%, W 30%, O 20%"}, {"frequency_cm-1": 148, "symmetry": "A″ (∥ b)", "relative_intensity": 3, "raman_active": true, "kinetic_energy": "O 44%, W 29%, Sr 26%"}, {"frequency_cm-1": 153, "symmetry": "A′ (⊥ b)", "relative_intensity": 4, "raman_active": true, "kinetic_energy": "Sr 58%, O 37%"}, {"frequency_cm-1": 154, "symmetry": "A′ (⊥ b)", "relative_intensity": 2, "raman_active": true, "kinetic_energy": "O 59%, Sr 36%"}, {"frequency_cm-1": 160, "symmetry": "A″ (∥ b)", "relative_intensity": 4, "raman_active": true, "kinetic_energy": "W 47%, O 36%, Sr 17%"}, {"frequency_cm-1": 163, "symmetry": "A″ (∥ b)", "relative_intensity": 6, "raman_active": true, "kinetic_energy": "Sr 65%, O 35%"}, {"frequency_cm-1": 166, "symmetry": "A′ (⊥ b)", "relative_intensity": 0, "raman_active": true, "kinetic_energy": "O 73%, Sr 21%"}, {"frequency_cm-1": 172, "symmetry": "A′ (⊥ b)", "relative_intensity": 9, "raman_active": true, "kinetic_energy": "O 67%, Sr 27%"}, {"frequency_cm-1": 177, "symmetry": "A″ (∥ b)", "relative_intensity": 0, "raman_active": true, "kinetic_energy": "O 62%, Sr 38%"}, {"frequency_cm-1": 180, "symmetry": "A″ (∥ b)", "relative_intensity": 4, "raman_active": true, "kinetic_energy": "O 87%"}, {"frequency_cm-1": 182, "symmetry": "A″ (∥ b)", "relative_intensity": 0, "raman_active": true, "kinetic_energy": "O 52%, Sr 47%"}, {"frequency_cm-1": 185, "symmetry": "A′ (⊥ b)", "relative_intensity": 0, "raman_active": true, "kinetic_energy": "O 66%, Sr 23%"}, {"frequency_cm-1": 198, "symmetry": "A″ (∥ b)", "relative_intensity": 0, "raman_active": true, "kinetic_energy": "Sr 41%, W 35%, O 24%"}, {"frequency_cm-1": 200, "symmetry": "A″ (∥ b)", "relative_intensity": 0, "raman_active": true, "kinetic_energy": "Sr 65%, O 33%"}, {"frequency_cm-1": 201, "symmetry": "A′ (⊥ b)", "relative_intensity": 0, "raman_active": true, "kinetic_energy": "Sr 67%, W 22%"}, {"frequency_cm-1": 202, "symmetry": "A′ (⊥ b)", "relative_intensity": 0, "raman_active": true, "kinetic_energy": "Sr 61%, O 38%"}, {"frequency_cm-1": 203, "symmetry": "A″ (∥ b)", "relative_intensity": 0, "raman_active": true, "kinetic_energy": "Sr 78%"}, {"frequency_cm-1": 204, "symmetry": "A′ (⊥ b)", "relative_intensity": 9, "raman_active": true, "kinetic_energy": "Sr 58%, O 22%, W 20%"}, {"frequency_cm-1": 211, "symmetry": "A′ (⊥ b)", "relative_intensity": 0, "raman_active": true, "kinetic_energy": "W 58%, O 28%"}, {"frequency_cm-1": 212, "symmetry": "A″ (∥ b)", "relative_intensity": 0, "raman_active": true, "kinetic_energy": "W 43%, Sr 32%, O 26%"}, {"frequency_cm-1": 218, "symmetry": "A′ (⊥ b)", "relative_intensity": 0, "raman_active": true, "kinetic_energy": "W 48%, Sr 28%, O 24%"}, {"frequency_cm-1": 222, "symmetry": "A″ (∥ b)", "relative_intensity": 2, "raman_active": true, "kinetic_energy": "W 62%, O 22%, Sr 16%"}, {"frequency_cm-1": 236, "symmetry": "A′ (⊥ b)", "relative_intensity": 0, "raman_active": true, "kinetic_energy": "O 83%"}, {"frequency_cm-1": 237, "symmetry": "A′ (⊥ b)", "relative_intensity": 19, "raman_active": true, "kinetic_energy": "O 84%"}, {"frequency_cm-1": 243, "symmetry": "A″ (∥ b)", "relative_intensity": 9, "raman_active": true, "kinetic_energy": "O 91%"}, {"frequency_cm-1": 255, "symmetry": "A′ (⊥ b)", "relative_intensity": 17, "raman_active": true, "kinetic_energy": "O 94%"}, {"frequency_cm-1": 257, "symmetry": "A″ (∥ b)", "relative_intensity": 0, "raman_active": true, "kinetic_energy": "O 93%"}, {"frequency_cm-1": 259, "symmetry": "A″ (∥ b)", "relative_intensity": 0, "raman_active": true, "kinetic_energy": "O 91%"}, {"frequency_cm-1": 268, "symmetry": "A′ (⊥ b)", "relative_intensity": 0, "raman_active": true, "kinetic_energy": "O 73%"}, {"frequency_cm-1": 277, "symmetry": "A′ (⊥ b)", "relative_intensity": 14, "raman_active": true, "kinetic_energy": "O 90%"}, {"frequency_cm-1": 282, "symmetry": "A″ (∥ b)", "relative_intensity": 36, "raman_active": true, "kinetic_energy": "O 85%"}, {"frequency_cm-1": 283, "symmetry": "A″ (∥ b)", "relative_intensity": 0, "raman_active": true, "kinetic_energy": "O 81%"}, {"frequency_cm-1": 294, "symmetry": "A′ (⊥ b)", "relative_intensity": 1, "raman_active": true, "kinetic_energy": "O 88%"}, {"frequency_cm-1": 305, "symmetry": "A″ (∥ b)", "relative_intensity": 0, "raman_active": true, "kinetic_energy": "O 95%"}, {"frequency_cm-1": 307, "symmetry": "A′ (⊥ b)", "relative_intensity": 18, "raman_active": true, "kinetic_energy": "O 93%"}, {"frequency_cm-1": 308, "symmetry": "A″ (∥ b)", "relative_intensity": 1, "raman_active": true, "kinetic_energy": "O 93%"}, {"frequency_cm-1": 316, "symmetry": "A″ (∥ b)", "relative_intensity": 0, "raman_active": true, "kinetic_energy": "O 91%"}, {"frequency_cm-1": 316, "symmetry": "A′ (⊥ b)", "relative_intensity": 3, "raman_active": true, "kinetic_energy": "O 96%"}, {"frequency_cm-1": 316, "symmetry": "A′ (⊥ b)", "relative_intensity": 1, "raman_active": true, "kinetic_energy": "O 96%"}, {"frequency_cm-1": 320, "symmetry": "A′ (⊥ b)", "relative_intensity": 0, "raman_active": true, "kinetic_energy": "O 80%, W 19%"}, {"frequency_cm-1": 325, "symmetry": "A″ (∥ b)", "relative_intensity": 9, "raman_active": true, "kinetic_energy": "O 80%"}, {"frequency_cm-1": 335, "symmetry": "A″ (∥ b)", "relative_intensity": 13, "raman_active": true, "kinetic_energy": "O 91%"}, {"frequency_cm-1": 336, "symmetry": "A′ (⊥ b)", "relative_intensity": 1, "raman_active": true, "kinetic_energy": "O 93%"}, {"frequency_cm-1": 338, "symmetry": "A″ (∥ b)", "relative_intensity": 0, "raman_active": true, "kinetic_energy": "O 77%, W 21%"}, {"frequency_cm-1": 342, "symmetry": "A′ (⊥ b)", "relative_intensity": 0, "raman_active": true, "kinetic_energy": "O 94%"}, {"frequency_cm-1": 343, "symmetry": "A″ (∥ b)", "relative_intensity": 0, "raman_active": true, "kinetic_energy": "O 92%"}, {"frequency_cm-1": 344, "symmetry": "A′ (⊥ b)", "relative_intensity": 7, "raman_active": true, "kinetic_energy": "O 75%, W 20%"}, {"frequency_cm-1": 345, "symmetry": "A″ (∥ b)", "relative_intensity": 19, "raman_active": true, "kinetic_energy": "O 94%"}, {"frequency_cm-1": 360, "symmetry": "A′ (⊥ b)", "relative_intensity": 24, "raman_active": true, "kinetic_energy": "O 82%"}, {"frequency_cm-1": 365, "symmetry": "A″ (∥ b)", "relative_intensity": 0, "raman_active": true, "kinetic_energy": "O 89%"}, {"frequency_cm-1": 386, "symmetry": "A″ (∥ b)", "relative_intensity": 3, "raman_active": true, "kinetic_energy": "O 80%, W 16%"}, {"frequency_cm-1": 388, "symmetry": "A′ (⊥ b)", "relative_intensity": 32, "raman_active": true, "kinetic_energy": "O 74%, W 23%"}, {"frequency_cm-1": 392, "symmetry": "A′ (⊥ b)", "relative_intensity": 0, "raman_active": true, "kinetic_energy": "O 81%, W 16%"}, {"frequency_cm-1": 395, "symmetry": "A′ (⊥ b)", "relative_intensity": 0, "raman_active": true, "kinetic_energy": "O 92%"}, {"frequency_cm-1": 403, "symmetry": "A′ (⊥ b)", "relative_intensity": 3, "raman_active": true, "kinetic_energy": "O 96%"}, {"frequency_cm-1": 405, "symmetry": "A″ (∥ b)", "relative_intensity": 0, "raman_active": true, "kinetic_energy": "O 99%"}, {"frequency_cm-1": 407, "symmetry": "A″ (∥ b)", "relative_intensity": 0, "raman_active": true, "kinetic_energy": "O 91%"}, {"frequency_cm-1": 419, "symmetry": "A″ (∥ b)", "relative_intensity": 0, "raman_active": true, "kinetic_energy": "O 88%"}, {"frequency_cm-1": 425, "symmetry": "A″ (∥ b)", "relative_intensity": 0, "raman_active": true, "kinetic_energy": "O 95%"}, {"frequency_cm-1": 430, "symmetry": "A′ (⊥ b)", "relative_intensity": 4, "raman_active": true, "kinetic_energy": "O 98%"}, {"frequency_cm-1": 434, "symmetry": "A′ (⊥ b)", "relative_intensity": 1, "raman_active": true, "kinetic_energy": "O 98%"}, {"frequency_cm-1": 434, "symmetry": "A″ (∥ b)", "relative_intensity": 0, "raman_active": true, "kinetic_energy": "O 98%"}, {"frequency_cm-1": 443, "symmetry": "A″ (∥ b)", "relative_intensity": 0, "raman_active": true, "kinetic_energy": "O 97%"}, {"frequency_cm-1": 451, "symmetry": "A′ (⊥ b)", "relative_intensity": 0, "raman_active": true, "kinetic_energy": "O 98%"}, {"frequency_cm-1": 457, "symmetry": "A″ (∥ b)", "relative_intensity": 0, "raman_active": true, "kinetic_energy": "O 99%"}, {"frequency_cm-1": 459, "symmetry": "A″ (∥ b)", "relative_intensity": 0, "raman_active": true, "kinetic_energy": "O 97%"}, {"frequency_cm-1": 460, "symmetry": "A′ (⊥ b)", "relative_intensity": 0, "raman_active": true, "kinetic_energy": "O 100%"}, {"frequency_cm-1": 469, "symmetry": "A′ (⊥ b)", "relative_intensity": 0, "raman_active": true, "kinetic_energy": "O 100%"}, {"frequency_cm-1": 529, "symmetry": "A′ (⊥ b)", "relative_intensity": 4, "raman_active": true, "kinetic_energy": "O 93%", "motion": "stretches W–O"}, {"frequency_cm-1": 537, "symmetry": "A″ (∥ b)", "relative_intensity": 0, "raman_active": true, "kinetic_energy": "O 91%", "motion": "stretches W–O"}, {"frequency_cm-1": 541, "symmetry": "A′ (⊥ b)", "relative_intensity": 100, "raman_active": true, "kinetic_energy": "O 93%", "motion": "stretches W–O"}, {"frequency_cm-1": 558, "symmetry": "A″ (∥ b)", "relative_intensity": 42, "raman_active": true, "kinetic_energy": "O 92%", "motion": "stretches W–O"}, {"frequency_cm-1": 581, "symmetry": "A′ (⊥ b)", "relative_intensity": 37, "raman_active": true, "kinetic_energy": "O 95%", "motion": "stretches W–O"}, {"frequency_cm-1": 588, "symmetry": "A″ (∥ b)", "relative_intensity": 2, "raman_active": true, "kinetic_energy": "O 95%", "motion": "stretches W–O"}, {"frequency_cm-1": 606, "symmetry": "A′ (⊥ b)", "relative_intensity": 0, "raman_active": true, "kinetic_energy": "O 91%", "motion": "stretches W–O"}, {"frequency_cm-1": 608, "symmetry": "A″ (∥ b)", "relative_intensity": 7, "raman_active": true, "kinetic_energy": "O 98%", "motion": "stretches W–O"}, {"frequency_cm-1": 612, "symmetry": "A′ (⊥ b)", "relative_intensity": 5, "raman_active": true, "kinetic_energy": "O 99%", "motion": "stretches W–O"}, {"frequency_cm-1": 628, "symmetry": "A″ (∥ b)", "relative_intensity": 0, "raman_active": true, "kinetic_energy": "O 95%", "motion": "stretches W–O"}, {"frequency_cm-1": 636, "symmetry": "A″ (∥ b)", "relative_intensity": 0, "raman_active": true, "kinetic_energy": "O 98%", "motion": "stretches W–O"}, {"frequency_cm-1": 636, "symmetry": "A′ (⊥ b)", "relative_intensity": 6, "raman_active": true, "kinetic_energy": "O 99%", "motion": "stretches W–O"}, {"frequency_cm-1": 658, "symmetry": "A′ (⊥ b)", "relative_intensity": 16, "raman_active": true, "kinetic_energy": "O 93%", "motion": "stretches W–O"}, {"frequency_cm-1": 678, "symmetry": "A′ (⊥ b)", "relative_intensity": 10, "raman_active": true, "kinetic_energy": "O 97%", "motion": "stretches W–O"}, {"frequency_cm-1": 679, "symmetry": "A′ (⊥ b)", "relative_intensity": 2, "raman_active": true, "kinetic_energy": "O 97%", "motion": "stretches W–O"}, {"frequency_cm-1": 679, "symmetry": "A″ (∥ b)", "relative_intensity": 49, "raman_active": true, "kinetic_energy": "O 98%", "motion": "stretches W–O"}, {"frequency_cm-1": 689, "symmetry": "A′ (⊥ b)", "relative_intensity": 54, "raman_active": true, "kinetic_energy": "O 97%", "motion": "stretches W–O"}, {"frequency_cm-1": 690, "symmetry": "A″ (∥ b)", "relative_intensity": 0, "raman_active": true, "kinetic_energy": "O 98%", "motion": "stretches W–O"}, {"frequency_cm-1": 709, "symmetry": "A″ (∥ b)", "relative_intensity": 0, "raman_active": true, "kinetic_energy": "O 96%", "motion": "stretches W–O"}, {"frequency_cm-1": 720, "symmetry": "A″ (∥ b)", "relative_intensity": 15, "raman_active": true, "kinetic_energy": "O 95%", "motion": "stretches W–O"}, {"frequency_cm-1": 727, "symmetry": "A′ (⊥ b)", "relative_intensity": 0, "raman_active": true, "kinetic_energy": "O 96%", "motion": "stretches W–O"}, {"frequency_cm-1": 744, "symmetry": "A″ (∥ b)", "relative_intensity": 2, "raman_active": true, "kinetic_energy": "O 90%", "motion": "stretches W–O"}, {"frequency_cm-1": 798, "symmetry": "A′ (⊥ b)", "relative_intensity": 1, "raman_active": true, "kinetic_energy": "O 100%", "motion": "stretches W–O"}, {"frequency_cm-1": 804, "symmetry": "A″ (∥ b)", "relative_intensity": 0, "raman_active": true, "kinetic_energy": "O 99%", "motion": "stretches W–O"}, {"frequency_cm-1": 890, "symmetry": "A″ (∥ b)", "relative_intensity": 0, "raman_active": true, "kinetic_energy": "O 98%", "motion": "stretches W–O"}, {"frequency_cm-1": 892, "symmetry": "A′ (⊥ b)", "relative_intensity": 0, "raman_active": true, "kinetic_energy": "O 98%", "motion": "stretches W–O"}, {"frequency_cm-1": 953, "symmetry": "A′ (⊥ b)", "relative_intensity": 0, "raman_active": true, "kinetic_energy": "O 99%", "motion": "stretches W–O"}, {"frequency_cm-1": 954, "symmetry": "A″ (∥ b)", "relative_intensity": 0, "raman_active": true, "kinetic_energy": "O 99%", "motion": "stretches W–O"}]}, "ground_state": {"method": "r²SCAN", "program": "dft", "energy_above_hull_meV_per_atom": 68, "magnetic_order": "none"}, "notes_on_the_results": {"notes": ["The Born charges, as means over directions and each element's atoms, are 2.71 for Sr, 7.15 for W and −2.50 for O. A line's dipole needn't follow from the mean Born charges, since their principal values run from 1.76 to 3.34 for Sr and from −5.53 to −1.08 for O.", "The polar mode at 4 cm⁻¹ is so soft that a small error in the forces would move it far.", "The lowest vibration at Γ, at 4 cm⁻¹, is too near zero to tell whether the crystal would distort."]}, "run_times": {"this_property": ["r²SCAN DFPT Γ-point phonons, permittivity and Born charges with their ground state (44 atoms, 18 k-points, further k-points of its own for the field's response): 10 s on one H100 GPU.", "r²SCAN DFPT Γ-point phonons with their ground state (44 atoms, 72 k-points): 19 s on one H100 GPU.", "Together these used 29 s of an H100."]}}